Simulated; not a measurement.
{"series": "Scattering at Ir(110), with one point defect in a cell", "what_changes": "the defect", "about": "These values are gathered from the members' own records, and the series may have further members that aren't given here. A pair of members is compared in the methods that have both. The methods disagree on it if two put it in opposite orders, each by more than any stated margin, and it's otherwise too close to tell if one is within that margin. Signs are counted likewise. A percentage is null where the mean size is within the margin. Agreement between methods doesn't show that they're right.", "quantities": [{"quantity": "drift_lost", "methods_and_checks": ["Plane-wave PAW DFT in the DFT code gave the probabilities with which the face reflects each Bloch state at the Fermi level of a half-infinite crystal into each other one. Boltzmann's equation then gave what that costs a current along the face, with the crystal's own band velocities and one mean free path for all states. Nothing is fitted. Structures were relaxed in r²SCAN (with rVV10 under a sheet), in cells about 1 nm wide, but for steps and ordered layers. A learned potential first relaxed any defects and roughness, and annealed or melted any cover that was laid at random, which may have ordered. All methods share those structures. Faces and their endings were chosen by their geometry, and not by their energies. drift_lost is 0 for a face that keeps every electron's velocity along it, and 1 for a diffuse one, and it passes 1 where electrons are turned back. One minus it is the specularity that gives a thick film the same resistivity under Fuchs' boundary condition on this crystal's own Fermi surface. That isn't the one that the free-electron formula would fit, nor the share that keeps its wavevector. The added resistivity times the thickness is for one such face on a film that is much thicker than the mean free path, and doesn't depend on that path. Both are means over the current's directions in the face, unless one is named. A point defect's cross-section is the rise in drift_lost over the flat bare face's, times the area for each defect. The atoms are frozen. Left out are roughness on scales beyond the cell, any conduction by surface states or by a covering layer itself, collisions while an electron lingers at the face, and a thin film's own quantised bands. This method missed its lab check. The main method differed from 14 measured rises in resistivity of thin single-crystal films, of 6 elemental metals, by a factor of 1.8 on average (all too low), with a guessed roughness or cover and the other face diffuse. In the one magnet it was over fourfold too low. It differed from 12 measured effects of covering or roughening a face by a factor of 2.0 on average, and on differences between one metal's covers did hardly better than predicting none. Nearly all of those measurements are from one laboratory. No compound has a firm check. Earlier calculations of scattering at faces missed too. For adsorbates in eight small cells, a cutoff of 570 eV, a thicker slab and a denser self-consistent mesh each moved drift_lost by at most 1.5%, four times the summed k-points by at most 3% (but one bare face's by 7%), and a deeper and finer relaxation by at most 6%. Cells 1.5 times as wide moved it by at most 3% for four rough faces and by +13% for an oxidised one, and raised four lone adsorbates' cross-sections by 0 to 23%. A smearing of 0.2 eV can itself change a face's reflections. Quantum wave packets, in tight-binding models fitted to DFT, were run on wide unrelaxed films 4 to 10 nm thick, with a lifetime of 15 fs. Their rise over the bulk's resistivity was the following multiple of this model's for the same finite film: 1.07 to 1.4 for rough Cu(111) and Cu(100), 1.4 to 1.6 for rough Rh(111), 1.6 to 2.4 for rough Mo(100), 0.8 to 0.9 for flat Cu(111), 1.2 to 1.3 for flat Rh(111), and 1.6 to 1.9 for flat Mo(100). On flat Cu(100) they gave a rise of 2 to 4%, where this model gives under 0.5%."], "members": [{"member": "flat and bare", "r²SCAN": 0.477, "PBEsol": 0.488, "LAK": 0.484, "PBEsol+SOC": 0.436}, {"member": "one adsorbed C in the cell", "note": "It has one in each 125 Å².", "r²SCAN": 0.604, "PBEsol": 0.614, "LAK": 0.618, "PBEsol+SOC": 0.588}, {"member": "one adsorbed Cl in the cell", "note": "It has one in each 125 Å².", "r²SCAN": 0.555, "PBEsol": 0.56, "LAK": 0.57, "PBEsol+SOC": 0.531}, {"member": "one adsorbed F in the cell", "note": "It has one in each 125 Å².", "r²SCAN": 0.542, "PBEsol": 0.548, "LAK": 0.553, "PBEsol+SOC": 0.507}, {"member": "one adsorbed H in the cell", "note": "It has one in each 125 Å².", "r²SCAN": 0.52, "PBEsol": 0.525, "LAK": 0.53, "PBEsol+SOC": 0.484}, {"member": "one adsorbed N in the cell", "note": "It has one in each 125 Å².", "r²SCAN": 0.573, "PBEsol": 0.579, "LAK": 0.591, "PBEsol+SOC": 0.557}, {"member": "one adsorbed O in the cell", "note": "It has one in each 125 Å².", "r²SCAN": 0.575, "PBEsol": 0.581, "LAK": 0.592, "PBEsol+SOC": 0.555}], "agreement": {"margin": 0.02, "all methods": {"on_each_member's_sign": {"agree": 7, "disagree": 0}, "on_each_pair's_order": {"agree": 17, "disagree": 0, "too_close_to_tell": 4}}, "PBEsol against r²SCAN": {"on_each_member's_sign": {"agree": 7, "disagree": 0}, "on_each_pair's_order": {"agree": 17, "disagree": 0, "too_close_to_tell": 4}, "mean_difference": 0.007, "mean_absolute_difference_as_percent_of_the_mean_size": 1.3, "mean_absolute_difference_in_changes_between_members_as_percent_of_their_mean_size": 5.4}, "LAK against r²SCAN": {"on_each_member's_sign": {"agree": 7, "disagree": 0}, "on_each_pair's_order": {"agree": 17, "disagree": 0, "too_close_to_tell": 4}, "mean_difference": 0.0131, "mean_absolute_difference_as_percent_of_the_mean_size": 2.4, "mean_absolute_difference_in_changes_between_members_as_percent_of_their_mean_size": 9.8}, "PBEsol+SOC against r²SCAN": {"on_each_member's_sign": {"agree": 7, "disagree": 0}, "on_each_pair's_order": {"agree": 17, "disagree": 0, "too_close_to_tell": 4}, "mean_difference": -0.0269, "mean_absolute_difference_as_percent_of_the_mean_size": 4.9, "mean_absolute_difference_in_changes_between_members_as_percent_of_their_mean_size": 24.9}}}]}